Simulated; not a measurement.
{"formula": "Ra2LaWO6", "space_group": "R-3m", "property": "band gap", "method": {"name": "HSE06, without phonons or spin–orbit coupling", "program": "dft", "known_error": "In our one test on a magnet of a 4d or 5d metal HSE06's gap was about 2 eV wider than the measured one, and in 44 magnetic insulators of 3d metals it missed by 0.7 eV on average."}, "notes": ["Whether the gap is direct is judged in the zone of the magnetic cell, which is twice as large as the crystal's primitive cell and folds its bands.", "Spin–orbit coupling, which is left out, may change this gap.", "An atomic sphere holds only a third to three quarters of a 4d or 5d ion's spin.", "The remaining notes are on the crystal's structure and ground state.", "Nearly all the compounds of Ra from which the hull is built are copies of like elements' compounds, so a missing competing phase is likelier than usual.", "The gap in r²SCAN+U may be too narrow, but a U on Mo or W can also open a gap in a crystal that is really a metal.", "The magnetic orders were compared without spin–orbit coupling, which is strong on W, and can change which is lowest.", "r²SCAN+U can choose the wrong magnetic order, or give one to a crystal that really has none.", "A U can give moments to a compound with one d electron that really has none, as it does the metal SrVO₃, and VO₂, whose ions really pair.", "With a U, an order of the d orbitals can distort a crystal far more than it really does."], "caution": "Some of these results are doubtful; see the notes after them.", "structure": {"cell": {"a": 6.209, "c": 14.913}, "sites": [["Ra", "6c", 0, 0, 0.2514], ["La", "3a", 0, 0, 0], ["W", "3b", 0, 0, 0.5], ["O", "18h", 0.1528, 0.8472, 0.5746]], "relaxed_in": "r²SCAN+U (U = 3 eV on W)", "starting_structure": "a guess, made by putting other elements into another crystal's structure, with its cell estimated from like compounds, by learned potentials and a fit to DFT's volumes"}, "values": {"band_gap_eV": 0.87, "gap_type": "indirect", "least_direct_gap_eV": 1.21, "band_gap_with_spin_orbit_eV": null, "sizes_of_the_largest_moments_within_atomic_spheres_μB": {"W": 0.41}}, "ground_state": {"method": "r²SCAN+U", "program": "dft", "energy_above_hull_meV_per_atom": 8, "band_gap_eV": 1.15, "band_gap_with_spin_orbit_eV": 1.08, "magnetic_order": "antiferromagnetic", "kind_of_order_is_decided_in_this_method": false}, "notes_on_the_results": {"notes": ["HSE06 can hold up moments and open a false gap in a compound of a 4d or 5d metal that is really a metal, as many ruthenates and molybdates are.", "HSE06 with spin–orbit coupling isn't set up here for magnets. The change that the coupling makes in r²SCAN+U would leave a gap of 0.80 eV, but what it does to this partly filled shell there needn't hold in HSE06.", "The remaining notes are on the crystal's structure and ground state.", "The crystal's relaxation began in space group Fm-3m with 10 atoms in the primitive cell, and didn't keep that symmetry.", "The lowest calculated mixture of competing phases rests on the fitted energy of W, with which that metal's compounds are usually off by 0.1 eV for each of its atoms, and seldom by over 0.3. Alloys and other metal-rich compounds of W are left out in r²SCAN+U, and one of them might lower the mixture.", "The magnetic order is undecided, since the lowest states are too close to rank with confidence.", "The gap depends on the order: in r²SCAN+U and on the same k-points, another state, with a net moment of 1.0 μB per formula unit, has a gap that is 0.17 eV narrower."]}, "run_times": {"this_property": ["HSE06 single point with band energies, 2 runs (20 atoms, 18 k-points, bands at 7 k-points, spin-polarised): 69 to 89 s each on 32 vCPUs (Intel Xeon).", "PBEsol+U single point, 2 runs (20 atoms, 15 k-points, spin-polarised): 28 to 29 s each on 4 vCPUs (Intel Xeon).", "PBEsol+U search for the lowest filling of the orbitals (20 atoms, 15 k-points, spin-polarised, light settings): 4.2 min on 4 vCPUs (Intel Xeon).", "Together these used 1.7 vCPU-hours."]}}